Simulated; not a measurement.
{"formula": "Ca4BiSbS", "space_group": "I4mm", "property": "refractive index and optical absorption", "method": {"name": "r²SCAN+rVV10 by independent particles, moved to HSE06's gap, without excitons, local fields, phonons or spin–orbit coupling", "program": "dft", "known_error": "In our tests on 54 crystals with direct gaps over 1.2 eV, it missed the refractive index measured below the gap by 3% on average, while Abbe numbers were about a quarter too high, and absorption near the edge was often only half the measured."}, "notes": ["If p, d or f levels of Bi and Sb form a band edge, spin–orbit coupling mixes them, which can brighten a weak or forbidden transition, though not one that parity forbids.", "The onsets share the error of HSE06's gap. In our tests on 56 compounds of Tl, Pb or Bi, HSE06 without spin–orbit coupling missed the measured gap by 0.5 eV on average, and was usually too wide.", "The remaining notes are on the crystal's structure and ground state.", "Without spin–orbit coupling, the gap in r²SCAN+rVV10 of a compound of Pb, Bi or Po can be far wider than the real one, as it is in PbTe and Bi₂Te₃.", "With spin–orbit coupling a gap in r²SCAN+rVV10 is usually too narrow, so it needn't be nearer the real one than the gap without."], "caution": "Some of these results are doubtful; see the notes after them.", "structure": {"cell": {"a": 5.139, "c": 16.438}, "sites": [["Ca", "2a", 0, 0, 0], ["Ca", "2a", 0, 0, 0.3494], ["Ca", "4b", 0, 0.5, 0.1721], ["Bi", "2a", 0, 0, 0.8096], ["Sb", "2a", 0, 0, 0.539], ["S", "2a", 0, 0, 0.1741]], "relaxed_in": "r²SCAN+rVV10", "starting_structure": "a calculated one from the Open Quantum Materials Database"}, "values": {"refractive_index_at_long_wavelengths": 2.96, "electronic_permittivity": 8.79, "refractive_index_at_589_nm": 3.87, "refractive_index_at_589_nm_by_polarisation": {"across c": 4.05, "along c": 3.51}, "birefringence_at_long_wavelengths": 0.172, "birefringence_at_589_nm": 0.536, "abbe_number": null, "onset_of_direct_absorption_at_1_per_μm_eV": 1.74, "onset_above_band_gap_eV": 0.36, "onset_of_direct_absorption_at_10_per_μm_eV": 2.01, "direct_absorption_at_589_nm_per_μm": 13, "efficiency_of_an_ideal_solar_cell_0.5_μm_thick_by_direct_absorption_percent": 21.4}, "ground_state": {"method": "r²SCAN+rVV10", "program": "dft", "energy_above_hull_meV_per_atom": 81, "magnetic_order": "none"}, "notes_on_the_results": {"notes": ["Every transition is moved up by 0.28 eV, which makes the least direct gap 1.51 eV, as in HSE06. The band gap in HSE06 is 1.38 eV, and without phonons nothing is absorbed between the two.", "The transition across r²SCAN+rVV10's least direct gap, at Γ, is forbidden or nearly so: its Kane energy 2|p|²/m is under 0.01 eV. The first transition at that point whose mean Kane energy is 1 eV or more lies 0.20 eV higher.", "The polarisations' onsets lie close together: their spread, from where one reaches 1 per μm to where all do, is 0.04 eV.", "Up to 9 eV, the mean ε₂, smoothed by 0.1 eV, has peaks of 13 at 3.7 eV and 2.9 at 8.4 eV.", "Light of 589 nm lies above the direct gap, so the index there is the real part of a complex one, which we haven't tested and which can change fast with the wavelength. The mean index doesn't rise from 656 nm to 486, where it is 3.85 and 3.72, so it has no Abbe number.", "Sunlight (AM1.5G) offers 33.7 mA/cm² above the band gap of 1.38 eV, of which a film 500 nm thick on a mirror, with no reflection at its front, absorbs 21.7 by direct transitions. With only the radiative loss of a perfect absorber with that gap, a film's efficiency would be 21.4%.", "Spin–orbit coupling, which is left out, narrows the least direct gap by 0.33 eV, and may move the onsets by as much. A solar cell's efficiency could be far from this one."]}, "run_times": {"this_property": ["HSE06 single point with band energies (7 atoms, 64 k-points, bands at 1 k-point): 13 s on 16 vCPUs (AMD EPYC).", "r²SCAN+rVV10 single point with independent-particle optics (7 atoms, 72 k-points, 97 bands, k·p interpolation between the k-points): 52 s on 4 vCPUs (AMD EPYC).", "r²SCAN+rVV10 single point with independent-particle optics (7 atoms, 72 k-points, 1 k-point for the optics, 32 empty bands): 25 s on 4 vCPUs (AMD EPYC).", "Together these used 8.6 vCPU-minutes."]}}